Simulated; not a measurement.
{"formula": "La2Ir2Ge2C", "space_group": "C2/m", "property": "band gap", "method": {"name": "HSE06, without phonons or spin–orbit coupling", "program": "dft", "known_error": "In our tests HSE06 closed several narrow gaps, of up to 0.3 eV, and an optical one of 0.75 eV. A zero can also be false where the real crystal has a lower symmetry."}, "structure": {"cell": {"a": 11.458, "b": 4.184, "c": 7.274, "beta": 127.48}, "sites": [["La", "4i", 0.4372, 0, 0.6954], ["Ir", "4i", 0.1868, 0, 0.0695], ["Ge", "4i", 0.1736, 0, 0.7135], ["C", "2a", 0, 0, 0]], "relaxed_in": "r²SCAN", "starting_structure": "a calculated one from the Alexandria database"}, "values": {"band_gap_eV": 0.0, "band_gap_with_spin_orbit_eV": null}, "ground_state": {"method": "r²SCAN", "program": "dft", "energy_above_hull_meV_per_atom": 5, "band_gap_eV": 0.0, "band_gap_with_spin_orbit_eV": 0.0, "magnetic_order": "none"}, "notes_on_the_results": {"notes": ["HSE06 with spin–orbit coupling wasn't run, since so plain a metal would have no gap with it either."]}, "run_times": {"this_property": ["HSE06 single point with band energies (7 atoms, 135 k-points, bands at 11 k-points): 27 s on 16 vCPUs (AMD EPYC)."]}}